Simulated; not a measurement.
{"formula": "LiAgO", "space_group": "I4/mmm", "property": "spin–orbit splittings at the band edges", "method": {"name": "r²SCAN with spin–orbit coupling", "program": "dft", "known_error": "In our tests on 11 semiconductors with no atom heavier than tellurium, r²SCAN's split-off energies were typically 5% under the measured ones (in Carrier and Wei, arXiv:cond-mat/0403409), while its gaps are usually too narrow, and its spin splittings have had only one test against measurement (Sakano et al., arXiv:1205.3005)."}, "notes": ["The bands, and so the gap, were made self-consistent with spin–orbit coupling, with no atom moved.", "The crystal has an inversion, which with time reversal keeps every level twofold, so no band's spins are split.", "Coordinates of k are in the reciprocal axes of the conventional cell.", "The remaining notes are on the crystal's structure and ground state.", "r²SCAN puts Cu's and Ag's filled d levels too high, so such a compound's gap is typically 0.8 to 1.5 eV too narrow, and can close."], "values": {"r²SCAN_gap_without_the_coupling_eV": 1.49, "r²SCAN_gap_with_the_coupling_eV": 1.49, "valence_top_at": "zone-boundary point k = (1, 0, 0)", "conduction_bottom_at": "Γ", "valence_spin_splitting_meV": 0, "valence_spin_splitting_coefficient_α_eV_Å": 0, "conduction_spin_splitting_meV": 0, "conduction_spin_splitting_coefficient_α_eV_Å": 0}, "structure": {"cell": {"a": 9.176, "c": 3.757}, "sites": [["Li", "8i", 0.3644, 0, 0], ["Ag", "8h", 0.3386, 0.3386, 0], ["O", "8j", 0.1778, 0.5, 0]], "relaxed_in": "r²SCAN", "starting_structure": "a calculated one from the Materials Project"}, "ground_state": {"method": "r²SCAN", "program": "dft", "energy_above_hull_meV_per_atom": 0, "magnetic_order": "none"}, "notes_on_the_results": {"notes": ["Without the coupling, neither edge is a threefold level that lies clear of the other bands, so no split-off energy is given."]}, "run_times": {"this_property": ["r²SCAN+SOC single point with band energies (12 atoms, 81 k-points, with a search for the band edges over many further k-points): 4 s on 16 vCPUs (AMD EPYC)."]}}